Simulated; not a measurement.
{"formula": "AcGa3(BO3)4", "space_group": "R32", "property": "orbital make-up of the electronic states", "method": {"name": "r²SCAN, with Löwdin's projections of the states", "program": "our DFT code", "known_error": "In our tests on 61 crystals, our DFT code and VASP agreed within 0.05 eV on a centre and 1 point on a share nine times in ten, but another choice of orbitals often changes a share by 10 to 60% of itself, and typically moves a centre by 0.1 eV, or by 0.3 for an early metal's d and 0.7 for a metal's p."}, "notes": ["Our DFT code projects the states on free atoms' orbitals, made orthogonal by Löwdin's method, and our own script averages over energy, so counts and shares are approximate.", "A shell's centre is the mean energy of the middle 80% of its filled states, over all its element's atoms, and its marks are the means around their 10% and 90% points. Its count includes its share of the bonds, so a formally empty shell has one too.", "What a shell has below the lowest energy that is counted, as in the 2s bands of N, O and F, is left out, so its count can be short.", "Energies are from the valence-band top, and states are counted down to −12 eV, or −17 for Ga 4s. A shell may have gaps between its marks, so its centre is a mean and needn't be a level. Weight in a distant band can pull a mark far out, and the centre too.", "The shares of the highest filled and the lowest empty state are means over any states that are degenerate with them. Those within 0.3 eV can differ, since a flatter band nearby can outweigh that state.", "The d shell of Ac is wide enough to take in part of the neighbours' states, so its weight in the filled states can be too high.", "The f shell of Ac is empty in the free atom, so its count is mixed in from other states, and its weight in the filled states depends much on the projection.", "The values leave out spin–orbit coupling.", "The remaining notes are on the crystal's structure and ground state.", "The gap in r²SCAN is typically 20 to 30% too narrow, by our tests."], "caution": "Some of these results are doubtful; see the notes after them.", "structure": {"cell": {"a": 9.578, "c": 7.645}, "sites": [["Ga", "9d", 0.5538, 0, 0], ["Ac", "3a", 0, 0, 0], ["B", "3b", 0, 0, 0.5], ["B", "9e", 0.4413, 0, 0.5], ["O", "9e", 0.5876, 0, 0.5], ["O", "9e", 0.8545, 0, 0.5], ["O", "18f", 0.0297, 0.2206, 0.1944]], "relaxed_in": "r²SCAN", "starting_structure": "a calculated one from the Alexandria database"}, "values": {"filled_shells": {"Ga 4s": {"electrons_per_atom": 0.5, "centre_eV": -6.73, "lower_mark_eV": -8.1, "upper_mark_eV": -3.0}, "Ga 4p": {"electrons_per_atom": 0.8, "centre_eV": -4.58, "lower_mark_eV": -6.9, "upper_mark_eV": -1.9}, "Ac 6d": {"electrons_per_atom": 1.0, "centre_eV": -3.19, "lower_mark_eV": -6.2, "upper_mark_eV": -1.2}, "Ac 5f": {"electrons_per_atom": 0.4, "centre_eV": -2.81, "lower_mark_eV": -6.7, "upper_mark_eV": -0.8}, "B 2p": {"electrons_per_atom": 1.0, "centre_eV": -4.55, "lower_mark_eV": -6.6, "upper_mark_eV": -2.5}, "O 2p": {"electrons_per_atom": 4.9, "centre_eV": -2.94, "lower_mark_eV": -6.6, "upper_mark_eV": -0.7}}, "shares_within_0.3_eV_of_the_valence_band_top_percent": {"O 2p": 95, "B 2p": 1, "Ac 6d": 1, "Ga 4p": 1, "the rest": 2}, "shares_within_0.3_eV_of_the_conduction_band_bottom_percent": {"Ga 4s": 36, "O 2p": 5, "B 2p": 2, "Ga 4p": 2, "Ac 6d": 1, "the rest": 54}, "shares_of_the_highest_filled_state_percent": {"O 2p": 95, "the rest": 4}, "shares_of_the_lowest_empty_state_percent": {"Ga 4s": 34, "O 2p": 3, "the rest": 62}}, "ground_state": {"method": "r²SCAN", "program": "our DFT code", "energy_above_hull_meV_per_atom": 34, "magnetic_order": "none"}, "notes_on_the_results": {"notes": ["The rest of the states lies in shells that aren't named, such as most elements' outer s, or in no orbital, as between the atoms. At the conduction-band bottom it is so large that the named shells are a poor description. Most metals' empty p shells aren't projected on, so their neighbours' counts and shares take in part of that weight."]}, "run_times": {"this_property": ["Our DFT code, r²SCAN single point with density of states (20 atoms, 5×5×5 k-mesh, 10×10×10 k-mesh for the density of states): 42 s on 16 vCPUs (Intel Xeon)."]}}